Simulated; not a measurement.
{"formula": "Cs2KMn2Cl7", "space_group": "I4/mmm", "property": "effective masses", "method": {"name": "r²SCAN+U+rVV10 without spin–orbit coupling or phonons, as the bare bands' conductivity masses, averaged over each edge's carriers at 300 K", "program": "The DFT code and BoltzTraP2 26.3.1"}, "notes": ["A carrier's mass is the harmonic mean over directions.", "The distance to the next band is the least at one k-point, among the states within 0.1 eV of the edge.", "The masses are averaged over magnetic domains.", "The moments are held in their order, which a real crystal may have lost at 300 K. Another order, even of nearly the same energy, can halve or double a heavy mass.", "These masses can depend strongly on the U, and with the same U two codes differed by a quarter in one of our tests. Real carriers in such a crystal may hop as small polarons, which are left out.", "The remaining notes are on the crystal's structure and ground state.", "In our tests on five chlorides and bromides, the gap in r²SCAN with a U was up to 1.5 eV too narrow.", "r²SCAN+U+rVV10 can choose the wrong magnetic order, or give one to a crystal that really has none."], "caution": "Some of these results are doubtful; see the notes after them.", "structure": {"cell": {"a": 5.065, "c": 26.668}, "sites": [["Cs", "4e", 0, 0, 0.1814], ["K", "2a", 0, 0, 0], ["Mn", "4e", 0, 0, 0.4052], ["Cl", "2b", 0, 0, 0.5], ["Cl", "4e", 0, 0, 0.3113], ["Cl", "8g", 0, 0.5, 0.0899]], "relaxed_in": "r²SCAN+U+rVV10 (U = 1.7 eV on Mn)", "starting_structure": "a calculated one from the Alexandria database"}, "values": {"electron_mass_mₑ": 2.6, "electron_masses_by_direction_mₑ": {"in the ab plane": 1.8, "along c": 30}, "electron_density_of_states_mass_mₑ": 4.7, "effective_density_of_conduction_states_at_300_K_per_cm3": 2.6e+20, "distance_to_the_next_conduction_band_of_its_spin_eV": 0.0, "hole_mass_mₑ": 7.2, "hole_masses_by_direction_mₑ": {"in the ab plane": 7.8, "along c": 6.3}, "hole_density_of_states_mass_mₑ": 8.5, "effective_density_of_valence_states_at_300_K_per_cm3": 6.2e+20, "distance_to_the_next_valence_band_of_its_spin_eV": 0.0}, "ground_state": {"method": "r²SCAN+U+rVV10", "program": "dft", "energy_above_hull_meV_per_atom": 24, "magnetic_order": "antiferromagnetic"}, "notes_on_the_results": {"notes": ["The magnetic cell is twice as large as the crystal's primitive cell. That folds the bands, so the next band can be the same one, brought from another wavevector."], "on_the_method": {"known_error": "We have no test on magnets or on bands as narrow as its holes', whose masses depend strongly on the functional and the U, and whose real carriers often hop as small polarons."}}, "run_times": {"this_property": ["r²SCAN+U+rVV10 single point with band energies, 6 runs (24 atoms, 64 k-points, spin-polarised): from 33 s (bands at 22 k-points) to 3.2 min (bands at 320 k-points) on 16 vCPUs, summing to 11 min.", "BoltzTraP2, band interpolation and Boltzmann transport (24 atoms, 24 bands, 451 irreducible k-points): 8 s on 4 vCPUs (AMD EPYC).", "Together these used 2.9 vCPU-hours."]}}